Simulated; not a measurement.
{"title": "The residual resistivity of Mo (bcc) with O between the sites, 12.0 for each 100 of all its sites", "composition, at.%": {"Mo": 89.3, "O": 10.7}, "the perfect crystal": "Mo (bcc), Im-3m (229)", "series": ["The residual resistivity of Mo (bcc) with O between the sites", "The residual resistivity of Mo (bcc) with defects, about 12 for each 100 of all the crystal's sites", "The residual resistivity of conductors with O between the sites, about 12 for each 100 of all the crystal's sites"], "method": "The Kubo–Greenwood formula, summed by our own script on the levels and velocities of plane-wave PAW DFT in VASP 6.6.1, in r²SCAN, PBEsol and LDA, all on structures that PBEsol relaxed at 520 eV on 2×2×2 k-points. Each method has one self-consistent run on each cell, on 8 other inequivalent k-points, at 400 eV, with a Gaussian smearing of 0.1 eV and the PBE PAW datasets O and Mo. The runs have no spin, and no moments were tried. A periodic cell conducts perfectly by itself, so each one's conductivity, as a mean over directions, was summed with an added scattering rate η of 0.1 to 0.5 eV (a Lorentzian's half width), and fitted to 1/(ρ + aη) + cη. The result is the cells' mean ρ, and the extrapolation is our own. The atoms are at rest, so it leaves out phonons, as well as grain boundaries, surfaces, spin–orbit coupling and localisation beyond the cell.", "structures found by": "Three supercells of different shapes each had 200 Mo sites. In each, 24 O atoms were put at random, but at least 2.45 Å apart, on images of one place. That place is the lowest that the learned potential PET-MAD found for a lone one, by relaxing it from 3 holes and points between neighbours. Each cell was shaken and relaxed on PET-MAD, and PBEsol then relaxed its atoms and its cell. The disorder is frozen in, and wasn't annealed. We didn't calculate whether the crystal would hold so much, or would hold it in this form, so a real film may instead have other defects, clusters or a second phase.", "our tests": "We compared about 680 of our results with about 3 defects for each 100 sites, in PBEsol, with the dilute limit by another method and program, which they needn't match exactly. In hosts with ample carriers, about 530 defects with no spin gave a median of 0.99 times that limit, with four fifths between 0.78 and 1.22 times, and all between 0.3 and 2.5. Another 70 weak scatterers, whose limit is under 5 µΩ·cm, gave 0.8 to 2.3 times, and 34 that were run with spin 0.2 to 1.9. In semimetals and other hosts with few carriers, 46 gave 0.1 to 3.3 times. That leaves out the cases that we call unresolved and ten whose guests lay in another place, and no larger amount was compared. The functionals share these errors, so their spread is no bound on them.", "lab check": "This method narrowly passed its lab check on crystals. r²SCAN (or PBEsol, for three with moments) was off by a factor of 1.32 on average, where our limit for passing is 1.35, against the measured residual resistivities of 21 crystals with 2 to 26% of vacancies or solutes. It gave 0.6 to 1.3 times the measured value, but 3.5 times for one nitride whose perfect crystal is unstable. It put in the right order all ten pairs that differ only in amount, and whose measured values differ by over 20%. None had interstitials or exchanged atoms, and none was of NiAl, TiN, Ru, Mo, Rh or Ir.", "results": {"r²SCAN": {"the residual resistivity, in µΩ·cm": 77.4, "the same from each cell alone, µΩ·cm": [81.4, 79.2, 71.5], "the same from η of 0.2 to 0.6 eV, µΩ·cm": 78.1, "the same for the perfect crystal, which should give zero, µΩ·cm": 0.1, "states at the Fermi level, per eV and atom": 0.61, "the perfect crystal's states there": 0.52}, "PBEsol": {"the residual resistivity, in µΩ·cm": 73.7, "the same from each cell alone, µΩ·cm": [77.9, 75.1, 68.2], "the same from η of 0.2 to 0.6 eV, µΩ·cm": 74.4, "the same for the perfect crystal, which should give zero, µΩ·cm": 0.1, "states at the Fermi level, per eV and atom": 0.67, "the perfect crystal's states there": 0.57}, "LDA": {"the residual resistivity, in µΩ·cm": 72.7, "the same from each cell alone, µΩ·cm": [76.7, 74.0, 67.4], "the same from η of 0.2 to 0.6 eV, µΩ·cm": 73.3, "the same for the perfect crystal, which should give zero, µΩ·cm": 0.1, "states at the Fermi level, per eV and atom": 0.67, "the perfect crystal's states there": 0.57}}, "the methods' range, as % of their mean": 6, "the resistivity over the number of defects for each 100 of all the sites, µΩ·cm": {"r²SCAN": 6.5, "PBEsol": 6.1, "LDA": 6.1}, "each element's rough share of the states at the Fermi level within the atoms' spheres, in r²SCAN, %": {"Mo": 98, "O": 2}, "the relaxed cells, in PBEsol": {"density, g/cm³": 10.0, "the perfect crystal's density, g/cm³": 10.5, "swelling over the perfect crystal with as many sites, % by volume (unsure by 0.5 points or more)": 6.4, "a guest's mean number of host atoms within 1.25 times its distance from the second nearest": {"Mo": 5.2}, "the largest principal strain of any cell against the perfect crystal, at equal volumes, % (unsure by up to 2 points)": 1.9, "rms move of the atoms from their sites, Å": 0.22, "shortest and typical distance from an atom of the first element to the nearest of the second, Å": {"O–O": [2.37, 3.16], "O–Mo": [1.94, 2.0], "Mo–Mo": [2.35, 2.59]}}, "the first cell": {"vectors, Å": [[-3.247, -6.321, -12.612], [3.2, -12.653, 6.323], [-14.602, -1.628, 4.752]], "atoms, Å": [["O", -11.56, -18.77, 0.22], ["O", -1.67, -9.44, 3.29], ["O", -11.34, -9.44, -3.06], ["O", -8.2, -2.12, 3.21], ["O", -8.39, -9.47, 1.82], ["O", -10.38, -17.57, -3.08], ["O", -11.4, -6.38, -0.15], ["O", -13.04, -14.3, -2.3], ["O", -6.84, -11.03, 0.31], ["O", -8.06, -12.83, -3.24], ["O", -6.53, -17.24, -1.81], ["O", -3.42, -4.74, -3.24], ["O", -16.19, -7.67, -7.33], ["O", -1.51, -14.16, -3.15], ["O", -16.26, -8.31, -4.91], ["O", -9.84, -7.47, 1.46], ["O", -13.01, -14.05, 4.58], ["O", -13.01, -11.54, 4.64], ["O", -0.06, -7.76, 1.7], ["O", -12.99, -14.04, -4.69], ["O", -9.62, -11.15, 6.28], ["O", -12.97, -4.89, 1.71], ["O", 0.0, -15.18, -4.73], ["O", -7.73, -4.44, 3.24], ["Mo", -9.56, -19.36, -3.1], ["Mo", -8.08, -17.4, -4.8], ["Mo", -6.57, -15.81, -6.31], ["Mo", -6.44, -18.87, -3.2], ["Mo", -4.91, -17.36, -4.74], ["Mo", -3.33, -15.81, -6.4], ["Mo", -1.7, -14.23, -8.03], ["Mo", -1.88, -17.43, -4.74], ["Mo", -14.99, -14.26, -4.79], ["Mo", -13.04, -12.56, -6.19], ["Mo", -14.71, -17.48, -1.89], ["Mo", -13.03, -16.13, -3.14], ["Mo", -11.0, -14.24, -4.7], ["Mo", -9.72, -12.64, -6.23], ["Mo", -8.06, -11.03, -7.81], ["Mo", -6.47, -9.46, -9.44], ["Mo", -4.92, -7.91, -11.03], ["Mo", -13.54, -18.64, 0.05], ["Mo", -11.45, -17.48, -1.39], ["Mo", -9.72, -15.7, -3.11], ["Mo", -8.01, -14.27, -4.74], ["Mo", -6.49, -12.64, -6.33], ["Mo", -4.93, -11.03, -7.9], ["Mo", -3.34, -9.48, -9.49], ["Mo", -8.43, -17.5, -1.37], ["Mo", -6.47, -15.78, -3.23], ["Mo", -4.89, -14.24, -4.78], ["Mo", -3.39, -12.63, -6.4], ["Mo", -1.76, -11.03, -7.91], ["Mo", -4.57, -17.42, -1.55], ["Mo", -3.31, -15.86, -3.16], ["Mo", -1.89, -14.22, -5.11], ["Mo", -0.05, -15.77, -2.79], ["Mo", -16.28, -9.67, -6.46], ["Mo", -14.29, -8.15, -7.93], ["Mo", -14.74, -11.11, -4.72], ["Mo", -12.98, -9.54, -6.19], ["Mo", -11.2, -7.94, -7.47], ["Mo", -14.93, -14.21, -1.65], ["Mo", -13.1, -12.46, -3.13], ["Mo", -11.33, -11.03, -4.53], ["Mo", -9.6, -9.51, -6.19], ["Mo", -8.06, -7.89, -7.84], ["Mo", -6.53, -6.34, -9.48], ["Mo", -12.86, -15.77, 0.13], ["Mo", -11.22, -14.33, -1.46], ["Mo", -10.0, -12.55, -3.02], ["Mo", -8.03, -11.11, -4.67], ["Mo", -6.49, -9.51, -6.3], ["Mo", -4.91, -7.9, -7.88], ["Mo", -3.57, -6.24, -9.42], ["Mo", -11.44, -17.39, 1.75], ["Mo", -9.69, -15.86, 0.1], ["Mo", -8.11, -14.27, -1.52], ["Mo", -6.11, -12.68, -3.12], ["Mo", -4.86, -11.09, -4.75], ["Mo", -3.31, -9.51, -6.32], ["Mo", -1.77, -7.9, -7.92], ["Mo", -8.1, -17.5, 1.69], ["Mo", -6.52, -15.97, 0.01], ["Mo", -4.84, -14.28, -1.54], ["Mo", -3.16, -12.71, -3.19], ["Mo", -1.7, -11.09, -4.77], ["Mo", -3.29, -15.83, 0.1], ["Mo", -1.74, -14.21, -1.18], ["Mo", -0.06, -12.59, -3.17], ["Mo", -0.08, -15.79, 0.13], ["Mo", -14.33, -7.98, -4.58], ["Mo", -12.73, -6.42, -6.12], ["Mo", -14.73, -11.12, -1.55], ["Mo", -13.33, -9.51, -3.04], ["Mo", -11.2, -7.91, -4.52], ["Mo", -9.62, -6.4, -6.19], ["Mo", -13.05, -12.7, 0.05], ["Mo", -11.44, -11.11, -1.39], ["Mo", -9.33, -9.5, -3.08], ["Mo", -8.02, -7.93, -4.71], ["Mo", -6.44, -6.35, -6.29], ["Mo", -4.84, -4.74, -7.8], ["Mo", -12.98, -15.82, 3.26], ["Mo", -11.33, -14.31, 1.63], ["Mo", -9.84, -12.75, 0.09], ["Mo", -8.29, -10.97, -1.27], ["Mo", -6.37, -9.53, -3.15], ["Mo", -4.87, -7.96, -4.75], ["Mo", -3.28, -6.38, -6.32], ["Mo", -9.71, -15.96, 3.24], ["Mo", -8.11, -14.41, 1.62], ["Mo", -6.52, -12.99, 0.03], ["Mo", -4.79, -11.1, -1.62], ["Mo", -3.25, -9.64, -3.16], ["Mo", -1.69, -7.99, -4.75], ["Mo", -6.51, -15.87, 3.14], ["Mo", -4.93, -14.29, 1.59], ["Mo", -3.41, -12.65, 0.06], ["Mo", -1.69, -11.08, -1.55], ["Mo", -0.08, -9.52, -3.17], ["Mo", -1.78, -14.17, 1.73], ["Mo", -0.39, -12.63, 0.17], ["Mo", 1.55, -14.26, 1.64], ["Mo", -16.3, -6.32, -3.0], ["Mo", -14.75, -7.95, -1.49], ["Mo", -13.0, -6.37, -3.05], ["Mo", -13.13, -9.6, 0.07], ["Mo", -11.41, -7.99, -1.47], ["Mo", -9.61, -6.33, -3.14], ["Mo", -8.05, -4.77, -4.74], ["Mo", -13.04, -12.75, 2.97], ["Mo", -11.39, -11.18, 1.65], ["Mo", -9.77, -9.52, 0.05], ["Mo", -7.98, -7.86, -1.61], ["Mo", -6.44, -6.35, -3.18], ["Mo", -4.91, -4.75, -4.72], ["Mo", -11.05, -14.45, 4.83], ["Mo", -9.74, -12.84, 3.24], ["Mo", -8.28, -11.46, 1.73], ["Mo", -6.34, -9.14, -0.1], ["Mo", -4.85, -7.9, -1.61], ["Mo", -3.21, -6.7, -3.21], ["Mo", -1.82, -4.8, -4.71], ["Mo", -12.95, -3.38, 0.06], ["Mo", -8.01, -14.36, 4.76], ["Mo", -6.54, -12.73, 3.21], ["Mo", -5.01, -11.06, 1.59], ["Mo", -3.42, -9.5, -0.01], ["Mo", -1.7, -7.99, -1.57], ["Mo", -4.87, -14.22, 4.68], ["Mo", -3.39, -12.61, 3.19], ["Mo", -1.82, -11.06, 1.59], ["Mo", -0.39, -9.57, 0.0], ["Mo", -1.7, -14.13, 4.78], ["Mo", -0.07, -12.53, 3.18], ["Mo", -12.97, -12.79, 6.44], ["Mo", -14.69, -4.83, -1.52], ["Mo", -14.77, -8.05, 1.63], ["Mo", -13.41, -6.49, 0.0], ["Mo", -11.29, -4.82, -1.56], ["Mo", -13.04, -9.59, 3.2], ["Mo", -11.77, -8.15, 1.69], ["Mo", -9.38, -6.25, -0.15], ["Mo", -8.0, -4.69, -1.71], ["Mo", -6.51, -3.13, -3.14], ["Mo", -11.05, -11.1, 4.79], ["Mo", -9.82, -9.56, 3.32], ["Mo", -7.8, -7.56, 1.52], ["Mo", -6.33, -6.16, -0.1], ["Mo", -4.84, -4.66, -1.61], ["Mo", -3.37, -2.78, -3.11], ["Mo", -11.42, -14.37, 7.97], ["Mo", -9.68, -13.16, 6.47], ["Mo", -8.04, -11.16, 4.78], ["Mo", -6.68, -9.47, 3.23], ["Mo", -4.93, -7.79, 1.61], ["Mo", -3.25, -6.32, -0.01], ["Mo", -1.64, -4.8, -1.53], ["Mo", -8.01, -14.41, 7.92], ["Mo", -6.47, -12.72, 6.3], ["Mo", -4.97, -11.07, 4.73], ["Mo", -3.68, -9.49, 3.13], ["Mo", -2.04, -7.9, 1.5], ["Mo", -0.08, -6.32, 0.01], ["Mo", -3.27, -12.59, 6.28], ["Mo", -1.71, -11.02, 4.73], ["Mo", 0.32, -9.53, 3.03], ["Mo", -0.13, -12.61, 6.3], ["Mo", 1.55, -11.09, 4.7], ["Mo", -14.99, -4.79, 1.6], ["Mo", -13.07, -6.44, 3.22], ["Mo", -10.96, -4.74, 1.58], ["Mo", -9.63, -3.2, -0.06], ["Mo", -12.68, -9.54, 6.3], ["Mo", -11.42, -7.91, 4.72], ["Mo", -9.79, -6.48, 3.3], ["Mo", -7.9, -4.66, 1.28], ["Mo", -6.41, -3.09, -0.06], ["Mo", -11.23, -11.26, 7.83], ["Mo", -9.65, -9.17, 6.4], ["Mo", -8.08, -7.86, 4.78], ["Mo", -6.48, -6.23, 3.23], ["Mo", -4.81, -4.67, 1.57], ["Mo", -3.27, -3.11, 0.0], ["Mo", -1.71, -1.55, -1.53], ["Mo", -9.77, -12.99, 9.55], ["Mo", -8.1, -11.18, 7.8], ["Mo", -6.47, -9.49, 6.32], ["Mo", -4.92, -7.88, 4.75], ["Mo", -3.35, -6.26, 3.17], ["Mo", -1.72, -4.71, 1.59], ["Mo", -0.12, -3.19, -0.01], ["Mo", -1.73, -7.86, 4.73], ["Mo", -0.17, -6.24, 3.13], ["Mo", -13.02, -3.4, 3.15], ["Mo", -13.09, -6.35, 6.28], ["Mo", -11.35, -4.86, 4.78], ["Mo", -9.8, -3.43, 3.22], ["Mo", -7.98, -1.52, 1.31], ["Mo", -11.39, -11.14, -7.47], ["Mo", -6.25, -3.01, 3.17], ["Mo", -4.83, -1.52, 1.58], ["Mo", 2.93, -12.67, 6.32]]}, "run_times": ["relaxations with the learned potential PET-MAD, and not DFT, 5 runs (55 to 224 atoms): 23 to 157 s each on 4 vCPUs (AMD EPYC).", "PBEsol relaxation, in VASP, 10 runs (200 to 224 atoms): 857 to 16,558 s each on 32 vCPUs (AMD EPYC, Intel Xeon).", "r²SCAN single point with optical matrix elements, in VASP, 6 runs (200 to 224 atoms): 2,000 to 8,330 s each on 32 vCPUs (AMD EPYC, Intel Xeon).", "PBEsol single point with optical matrix elements, in VASP, 6 runs (200 to 224 atoms): 1,331 to 4,667 s each on 32 vCPUs (AMD EPYC).", "LDA single point with optical matrix elements, in VASP, 6 runs (200 to 224 atoms): 1,107 to 4,079 s each on 32 vCPUs (AMD EPYC)."]}